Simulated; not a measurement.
{"formula": "CdFeCr4S8", "space_group": "F-43m", "property": "magnetic ground state among collinear orders", "method": {"name": "r²SCAN", "program": "dft", "known_error": "On insulators without a U in our tests, it told rightly whether a magnet has a net moment or is an antiferromagnet in 124 of 135, missed measured ordered moments by 0.4 μB on average, and gave an order to 9 of 22 that really have none. Its competing phases and elements may have used any of our builds. Put on one zero, their energies agreed within 0.13 meV per atom in nine of ten, but about one magnetic run in fifty ended in another state."}, "notes": ["The moments are spins alone, and a site's is that within a sphere whose radius is about 0.4 of its atom's shortest bond.", "A label such as S1 counts that element's sites, in the structure's order.", "r²SCAN's large moments can open a gap in a chalcogenide or pnictide of Fe, Co or Ni that is really a metal, as FeSe is, though a real gap may also be over twice as wide."], "caution": "Some of these results are doubtful; see the notes after them.", "structure": {"cell": {"a": 10.134}, "sites": [["Cd", "4a", 0, 0, 0], ["Fe", "4c", 0.25, 0.25, 0.25], ["Cr", "16e", 0.6243, 0.6243, 0.6243], ["S", "16e", 0.384, 0.384, 0.384], ["S", "16e", 0.8598, 0.8598, 0.8598]], "relaxed_in": "r²SCAN", "starting_structure": "a calculated one from the Materials Project"}, "values": {"magnetic_order": "ferrimagnetic", "kind_of_order_is_decided_in_this_method": true, "net_moment_μB_per_formula_unit": 8.0, "magnetisation_T": 0.36, "site_moments_μB": {"Fe": -3.3, "Cr": 2.75, "S1": -0.09, "S2": -0.08}, "list_of_orders_from_another_structure_or_filling": [{"order": "spins opposed in 1/3 of the Cr–Cr pairs at 3.59 Å and 2/3 of the Cr–Fe pairs at 4.21 Å", "energy_meV_per_magnetic_atom": -60}, {"order": "spins opposed in 1/3 of the Cr–Cr pairs at 3.59 Å and 1/3 of the Cr–Fe pairs at 4.21 Å", "energy_meV_per_magnetic_atom": -47}, {"order": "the ground state's order (spins opposed in none of the Cr–Cr pairs at 3.59 Å and all of the Cr–Fe pairs at 4.21 Å)", "energy_meV_per_magnetic_atom": -40}, {"order": "parallel spins", "energy_meV_per_magnetic_atom": 0}]}, "ground_state": {"method": "r²SCAN", "program": "dft", "energy_above_hull_meV_per_atom": 4}, "notes_on_the_results": {"notes": ["By their coarse meshes of k-points, the list's energies can be several meV off.", "The runs in the list of orders had another structure, spin state or filling of the orbitals than the ground state, so their energies don't measure the coupling of its spins.", "Spins are parallel out to 3.60 Å, and opposed in all of the Cr–Fe pairs at 4.20 Å.", "This is the lowest state found from 12 collinear starts. The list's distances and energies, per Fe or Cr atom, are from rougher runs with fewer k-points, on the structure to which parallel spins first relaxed. With the two compared states relaxed and with the full k-points, this state lies 39 meV per Fe or Cr atom below parallel spins. The order that is lowest in the list ends 3.9 meV per Fe or Cr atom above this one. The list leaves out further states, from −33 up. In the list, the states at −40 and 0 are metals.", "Parallel spins gain 29 meV per Fe or Cr atom by a distortion that changes the crystal's symmetry, to which an opposed order led, and the comparison allows for that."]}}